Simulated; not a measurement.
{"material": "amorphous Ge₀.₈Si₀.₂O₂ on Si", "family": "amorphous insulators on silicon, germanium and other cubic channels", "design": {"channel": "Si", "host": "Ge", "guest": "Si", "share": 0.2, "nitrogen": 0}, "what": "one cell of amorphous Ge₀.₈Si₀.₂O₂", "formula": "Ge32O80Si8", "method": "Quenched from the melt with the learned potential PET-MAD, which also gave the vibrations, and relaxed with its cell in r²SCAN (our DFT code). The gap with vibrations is from one snapshot, so its difference from the gap at rest is noisy. A gap is at Γ. It passes over one filled level for every 20 anions, and up to as many empty ones that are spread over fewer than ten atoms. The optical permittivity is from r²SCAN in VASP.", "check_against_measurements": {"summary": "This method failed its check, against internal photoemission from one group on 12 channels and photoemission from seven groups on silicon. Between channels, a change in the insulator's conduction edge over the channel's valence edge was 0.68 eV off (root mean square), where 0.5 was allowed and predicting no change gives 0.70. A change of insulator was 0.69 eV off for electrons, against 0.64, and 0.87 for holes, against 0.92. Without silica, both were about twice as far off as predicting no change. Against internal photoemission, the conduction edges of insulators other than silica lay 0.5 eV too low on silicon, on average, and 0.5 eV too high on germanium. Barriers for holes were 0.7 eV too high on average, and Al₂O₃'s and HfO₂'s on silicon 0.9 to 2.3 eV too high. Nine of the alloy channels weren't compared, SiGe among them. The channel's gap, which the barrier for electrons subtracts, is unchecked, as are the density, the permittivity and the bonds.", "properties": {}}, "caveats": ["By our own rule, a cell is partly crystallised if its cations' strongest Bragg peak is over half a perfect crystal's. Glassy ones have 0.15 to 0.4 of it, and some lie between.", "The hybrid's gaps of these glasses can miss those of real films by about 2 eV either way. Silica's is 9.9 eV against a measured 8.9 (Afanas'ev and Stesmans, 2000)."], "quench_ps": 14.7, "partly_crystallised": false, "density_g_cm3": 3.295, "optical_permittivity_zz": 2.432, "gap_ev": {"r2scan": 4.413, "hse06": 5.621, "dielectric_dependent_pbe0": 8.13, "dielectric_dependent_pbe0_with_vibrations": 7.788}, "cations": {"Ge": {"anions_around": 4.031, "median_bond_angstrom": 1.745}, "Si": {"anions_around": 4.0, "median_bond_angstrom": 1.627}}, "largest_force_left_ev_angstrom": 0.025, "structure_from_learned_potential": {"lattice_angstrom": [[12.517, 0.0, 0.0], [0.0, 12.517, 0.0], [0.0, 0.0, 12.517]], "sites_fractional": [["O", 0.4733, 0.7933, 0.3939], ["O", 0.2791, 0.5791, 0.5077], ["O", 0.0096, 0.5774, 0.4319], ["O", 0.6285, 0.7387, 0.6284], ["O", 0.4683, 0.0343, 0.5603], ["Ge", 0.7649, 0.7668, 0.6114], ["Ge", 0.3165, 0.5856, 0.6415], ["O", 0.8263, 0.5967, 0.3116], ["O", 0.6562, 0.1467, 0.5504], ["O", 0.7869, 0.9063, 0.0477], ["O", 0.0843, 0.8411, 0.3837], ["O", 0.1402, 0.8745, 0.1745], ["Ge", 0.894, 0.6354, 0.7995], ["O", 0.8351, 0.4707, 0.0787], ["Ge", 0.0738, 0.0557, 0.9272], ["O", 0.9998, 0.4751, 0.2291], ["Ge", 0.5622, 0.0987, 0.6403], ["O", 0.4888, 0.1863, 0.7194], ["O", 0.1585, 0.7423, 0.9896], ["Ge", 0.439, 0.0798, 0.1844], ["Ge", 0.2734, 0.1626, 0.0127], ["O", 0.0511, 0.1967, 0.5573], ["Ge", 0.8199, 0.0034, 0.9548], ["Ge", 0.2699, 0.4615, 0.4327], ["Ge", 0.2796, 0.3644, 0.7678], ["O", 0.1766, 0.4033, 0.8534], ["O", 0.3466, 0.8617, 0.0517], ["O", 0.5922, 0.3918, 0.2774], ["Ge", 0.8449, 0.4004, 0.7563], ["O", 0.9295, 0.2994, 0.7147], ["O", 0.6437, 0.0271, 0.7276], ["O", 0.0197, 0.587, 0.0283], ["O", 0.0732, 0.0582, 0.7877], ["Si", 0.8482, 0.8046, 0.0964], ["O", 0.2771, 0.7923, 0.3046], ["Ge", 0.1045, 0.8362, 0.5199], ["O", 0.6933, 0.2027, 0.3474], ["O", 0.8229, 0.7297, 0.7314], ["O", 0.5383, 0.0619, 0.0854], ["O", 0.5165, 0.7819, 0.1866], ["Ge", 0.3291, 0.0424, 0.5532], ["Ge", 0.5468, 0.5924, 0.9236], ["Ge", 0.1447, 0.7394, 0.6942], ["Ge", 0.7758, 0.7122, 0.254], ["O", 0.5109, 0.6005, 0.3056], ["Si", 0.6199, 0.1504, 0.0323], ["O", 0.0413, 0.3672, 0.0335], ["O", 0.432, 0.6619, 0.6559], ["O", 0.3574, 0.1197, 0.908], ["O", 0.7646, 0.7022, 0.1118], ["Ge", 0.9736, 0.4741, 0.0935], ["O", 0.6637, 0.7466, 0.327], ["Ge", 0.8711, 0.596, 0.4444], ["Ge", 0.4754, 0.4673, 0.2848], ["Si", 0.5585, 0.6362, 0.6669], ["O", 0.783, 0.9036, 0.6003], ["O", 0.1888, 0.3672, 0.4956], ["O", 0.8706, 0.8162, 0.2269], ["O", 0.15, 0.8516, 0.778], ["O", 0.8058, 0.3983, 0.8896], ["Ge", 0.4355, 0.7563, 0.0772], ["Ge", 0.7792, 0.9973, 0.703], ["O", 0.8358, 0.2451, 0.5028], ["Si", 0.7093, 0.2341, 0.4721], ["O", 0.8271, 0.7177, 0.4969], ["O", 0.4784, 0.1928, 0.2582], ["O", 0.5889, 0.5397, 0.5843], ["O", 0.7228, 0.0998, 0.9733], ["O", 0.5848, 0.6016, 0.7897], ["O", 0.2776, 0.2998, 0.0411], ["Si", 0.0379, 0.7003, 0.974], ["O", 0.0295, 0.7469, 0.6086], ["O", 0.871, 0.0937, 0.6662], ["O", 0.1382, 0.1706, 0.9736], ["Ge", 0.6044, 0.2553, 0.2523], ["Ge", 0.4524, 0.2073, 0.8524], ["O", 0.6468, 0.5165, 0.9862], ["O", 0.5588, 0.2188, 0.9401], ["Ge", 0.3542, 0.5253, 0.0676], ["O", 0.2139, 0.6251, 0.7304], ["O", 0.1713, 0.9671, 0.9733], ["O", 0.8192, 0.6084, 0.9134], ["O", 0.9167, 0.5182, 0.7286], ["O", 0.1002, 0.6826, 0.2465], ["Ge", 0.9216, 0.2086, 0.608], ["Ge", 0.1744, 0.3823, 0.9921], ["O", 0.8219, 0.9489, 0.8268], ["Si", 0.5379, 0.7269, 0.3024], ["Ge", 0.1822, 0.2466, 0.5642], ["Ge", 0.0757, 0.56, 0.3082], ["Ge", 0.2058, 0.8584, 0.0511], ["O", 0.8141, 0.4944, 0.5192], ["O", 0.2233, 0.7872, 0.5805], ["O", 0.2197, 0.5015, 0.0496], ["O", 0.3516, 0.6542, 0.1189], ["Ge", 0.3713, 0.881, 0.3577], ["O", 0.9476, 0.0529, 0.9839], ["O", 0.2234, 0.2584, 0.6967], ["Ge", 0.6917, 0.4489, 0.5688], ["O", 0.3108, 0.095, 0.1289], ["O", 0.4149, 0.4436, 0.1619], ["O", 0.2, 0.4996, 0.3189], ["O", 0.3895, 0.33, 0.8452], ["O", 0.4257, 0.5254, 0.946], ["Ge", 0.1468, 0.9727, 0.7058], ["O", 0.3961, 0.4194, 0.3903], ["O", 0.3374, 0.4531, 0.6779], ["O", 0.429, 0.974, 0.2719], ["O", 0.2769, 0.018, 0.6806], ["Si", 0.1501, 0.7975, 0.279], ["O", 0.299, 0.9467, 0.4562], ["O", 0.6467, 0.3469, 0.4886], ["Si", 0.774, 0.4988, 0.9674], ["O", 0.5221, 0.723, 0.9716], ["O", 0.2733, 0.1602, 0.5022], ["O", 0.7213, 0.392, 0.6921], ["O", 0.0171, 0.6886, 0.8432], ["O", 0.0838, 0.9627, 0.5794], ["O", 0.6594, 0.2313, 0.1263], ["O", 0.9531, 0.7855, 0.0232]]}, "structure_after_r2scan": {"lattice_angstrom": [[12.085, -0.069, 0.416], [-0.069, 13.024, 0.065], [0.416, 0.065, 12.274]], "sites_fractional": [["O", 0.4605, 0.7924, 0.3977], ["O", 0.2733, 0.5771, 0.5087], ["O", 0.0193, 0.577, 0.436], ["O", 0.6299, 0.7394, 0.6246], ["O", 0.4719, 0.03, 0.5504], ["Ge", 0.7715, 0.7692, 0.6161], ["Ge", 0.3132, 0.5857, 0.6419], ["O", 0.8394, 0.6076, 0.3112], ["O", 0.663, 0.1454, 0.5369], ["O", 0.7668, 0.8952, 0.0395], ["O", 0.0716, 0.8308, 0.3883], ["O", 0.1282, 0.8666, 0.17], ["Ge", 0.8912, 0.6338, 0.7943], ["O", 0.8241, 0.4737, 0.0877], ["Ge", 0.0783, 0.0442, 0.9387], ["O", 0.0024, 0.4791, 0.233], ["Ge", 0.5644, 0.0928, 0.6304], ["O", 0.4879, 0.1788, 0.7111], ["O", 0.1603, 0.7407, 0.9818], ["Ge", 0.4423, 0.0877, 0.1912], ["Ge", 0.2699, 0.1655, 0.0258], ["O", 0.06, 0.1917, 0.5624], ["Ge", 0.8183, 0.9947, 0.9546], ["Ge", 0.2697, 0.4625, 0.4359], ["Ge", 0.2896, 0.3657, 0.7669], ["O", 0.1836, 0.405, 0.8597], ["O", 0.3509, 0.8514, 0.0494], ["O", 0.6004, 0.3958, 0.2689], ["Ge", 0.8419, 0.4063, 0.7528], ["O", 0.9267, 0.307, 0.7076], ["O", 0.6404, 0.0187, 0.717], ["O", 0.0147, 0.5912, 0.0304], ["O", 0.0684, 0.0524, 0.7976], ["Si", 0.8366, 0.8036, 0.09], ["O", 0.2753, 0.8043, 0.2963], ["Ge", 0.0942, 0.8301, 0.526], ["O", 0.7075, 0.2206, 0.3367], ["O", 0.8111, 0.7276, 0.7425], ["O", 0.5406, 0.0752, 0.0807], ["O", 0.5166, 0.7765, 0.1892], ["Ge", 0.329, 0.0452, 0.5461], ["Ge", 0.5444, 0.5888, 0.9205], ["Ge", 0.1358, 0.7379, 0.7037], ["Ge", 0.7775, 0.7149, 0.2598], ["O", 0.5084, 0.601, 0.3083], ["Si", 0.6284, 0.1584, 0.0228], ["O", 0.03, 0.3731, 0.0361], ["O", 0.4302, 0.6617, 0.6553], ["O", 0.3595, 0.1296, 0.9146], ["O", 0.7581, 0.7004, 0.1177], ["Ge", 0.9669, 0.4799, 0.0989], ["O", 0.659, 0.7426, 0.3395], ["Ge", 0.8765, 0.597, 0.4465], ["Ge", 0.4821, 0.4713, 0.2831], ["Si", 0.5599, 0.6366, 0.6618], ["O", 0.7997, 0.8998, 0.6003], ["O", 0.1871, 0.3663, 0.4992], ["O", 0.8651, 0.8215, 0.2191], ["O", 0.1419, 0.8506, 0.7816], ["O", 0.8081, 0.4027, 0.8926], ["Ge", 0.4362, 0.7494, 0.0812], ["Ge", 0.7835, 0.9962, 0.6982], ["O", 0.8445, 0.2536, 0.4972], ["Si", 0.7158, 0.2408, 0.466], ["O", 0.8361, 0.7151, 0.4999], ["O", 0.4851, 0.1943, 0.2663], ["O", 0.5912, 0.5443, 0.5759], ["O", 0.7357, 0.1014, 0.9683], ["O", 0.588, 0.5975, 0.7832], ["O", 0.2696, 0.2982, 0.048], ["Si", 0.036, 0.6986, 0.9695], ["O", 0.018, 0.7419, 0.6207], ["O", 0.8647, 0.1028, 0.6638], ["O", 0.1312, 0.1561, 0.9935], ["Ge", 0.6116, 0.2637, 0.2463], ["Ge", 0.4594, 0.2104, 0.8474], ["O", 0.6364, 0.5118, 0.9886], ["O", 0.5744, 0.2196, 0.9237], ["Ge", 0.3484, 0.5278, 0.076], ["O", 0.2086, 0.6281, 0.7351], ["O", 0.1844, 0.9612, 0.9692], ["O", 0.8184, 0.6037, 0.9171], ["O", 0.913, 0.5232, 0.7175], ["O", 0.1081, 0.6807, 0.245], ["Ge", 0.9223, 0.214, 0.6053], ["Ge", 0.1719, 0.3831, 0.0005], ["O", 0.8267, 0.9497, 0.8216], ["Si", 0.5321, 0.7242, 0.3081], ["Ge", 0.1918, 0.2482, 0.5663], ["Ge", 0.0852, 0.5602, 0.3051], ["Ge", 0.2061, 0.8519, 0.0451], ["O", 0.8157, 0.4899, 0.51], ["O", 0.2176, 0.7857, 0.5796], ["O", 0.211, 0.4945, 0.0677], ["O", 0.3449, 0.6515, 0.1276], ["Ge", 0.3699, 0.8855, 0.3545], ["O", 0.9477, 0.0235, 0.0021], ["O", 0.2324, 0.2627, 0.699], ["Ge", 0.6877, 0.4474, 0.5685], ["O", 0.3094, 0.1047, 0.1446], ["O", 0.4215, 0.45, 0.1607], ["O", 0.211, 0.4992, 0.3157], ["O", 0.4043, 0.3322, 0.8371], ["O", 0.4142, 0.5294, 0.9433], ["Ge", 0.1368, 0.9669, 0.7079], ["O", 0.4025, 0.4206, 0.3958], ["O", 0.3417, 0.4583, 0.6742], ["O", 0.4411, 0.9758, 0.2689], ["O", 0.2684, 0.02, 0.6763], ["Si", 0.1443, 0.7959, 0.2777], ["O", 0.2904, 0.9547, 0.4511], ["O", 0.6444, 0.3438, 0.4951], ["Si", 0.7694, 0.4972, 0.9727], ["O", 0.5278, 0.714, 0.9714], ["O", 0.2872, 0.1656, 0.4997], ["O", 0.7129, 0.3995, 0.6973], ["O", 0.0201, 0.6828, 0.8358], ["O", 0.069, 0.952, 0.5857], ["O", 0.665, 0.2406, 0.1131], ["O", 0.9463, 0.7839, 0.01]]}, "run_times": ["r²SCAN and HSE06 on the channel's crystal in our DFT code (8 atoms): 26 s on 16 vCPUs (Intel Xeon).", "melt, quench and vibrations of the glass with PET-MAD, 6 runs (120 atoms): 2,340 to 3,196 s each on 4 vCPUs (AMD EPYC).", "r²SCAN relaxation of the glass in our DFT code, 6 runs (120 atoms): 107 to 389 s each on 16 vCPUs (AMD EPYC, Intel Xeon).", "levels of the glass in our DFT code, once with HSE06 and twice with dielectric-dependent PBE0, 6 runs (120 atoms): 426 to 855 s each on 16 vCPUs (AMD EPYC, Intel Xeon).", "melt and quench of the insulator on the channel with PET-MAD, 10 runs (224 atoms): 963 to 1,662 s each on 16 vCPUs (AMD EPYC, Intel Xeon).", "r²SCAN relaxation of the stack in our DFT code, 10 runs (224 atoms): 125 to 294 s each on 16 vCPUs (AMD EPYC, Intel Xeon)."]}